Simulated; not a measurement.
{"formula": "Cd3ZnTe4", "space_group": "I-42m", "property": "point defect", "of": {"defect": "Li on Zn's site"}, "method": {"name": "r²SCAN+rVV10 supercell at one k-point, searched from several starting structures in PBEsol, corrected for its size, and set against HSE06's band edges", "program": "VASP 6.6.1, with our DFT code for the band edges and the permittivity, and pydefect 0.10.1 for the correction", "known_error": "Twenty-four acceptors' levels were 0.26 eV from measured ones on average, and mostly too deep; formation energies were 0.5 eV off for Schottky and Frenkel pairs, nearly all in halides, and a like calculation of neutral oxygen vacancies was 0.8 eV off."}, "notes": ["Charges from +1 to −1 were calculated, in a supercell of 48 atoms whose images lie 12.0 Å apart. There, at one mean-value k-point, away from Γ, VASP relaxed seven defect structures with PBEsol, and then, with r²SCAN+rVV10, the best at each charge that the defect held. A relaxation stops, often at its first step in the second functional, once it is predicted to gain under 4 meV more in the first or 8 meV in the second, and that gain is counted. One that runs out of steps may have up to 50 meV left. The size correction (after Kumagai and Oba) uses a static permittivity of 10.4 to 10.5 by axis.", "Only the nearest neighbours are listed, so longer bonds may be left out.", "The remaining notes are on the crystal's structure and ground state.", "The gap in r²SCAN+rVV10 is typically 20 to 30% too narrow, by our tests.", "With spin–orbit coupling a gap in r²SCAN+rVV10 is usually too narrow, so it needn't be nearer the real one than the gap without."], "structure": {"cell": {"a": 6.409, "c": 12.79}, "sites": [["Cd", "2a", 0, 0, 0], ["Cd", "4d", 0, 0.5, 0.25], ["Zn", "2b", 0, 0, 0.5], ["Te", "8i", 0.2377, 0.2377, 0.3803]], "relaxed_in": "r²SCAN+rVV10", "starting_structure": "a calculated one from the Alexandria database"}, "values": {"host_band_gap_eV": 1.71, "stable_charges": [0, -1], "transition_levels": [{"charges": "0/-1", "above_valence_band_eV": 0.06, "below_conduction_band_eV": 1.65, "kind": "shallow acceptor"}], "formation_energy_with_fermi_level_at_valence_band_top_eV": {"+1": 1.25, "0": 0.91, "-1": 0.97}, "formation_energy_with_fermi_level_in_mid_gap_eV": 0.11, "growth_for_these_energies": {"favours_the_defect": "most", "chemical_potentials_from_elements_at_0_K_eV": {"Li": -1.77, "Zn": -1.07}, "in_equilibrium_with": ["elemental Te", "solid CdTe from the Materials Project", "solid Li₂Te from the Materials Project"]}}, "ground_state": {"method": "r²SCAN+rVV10", "program": "our DFT code", "energy_above_hull_meV_per_atom": 4, "magnetic_order": "none"}, "notes_on_the_results": {"notes": ["Aligned by the mean electrostatic potential, HSE06's valence-band top lies 0.23 eV below r²SCAN+rVV10's, and its conduction-band bottom 0.19 eV above r²SCAN+rVV10's, whose gap is 1.29 eV with the supercell's settings. These values leave out spin–orbit coupling, which narrows the ground state's gap by 0.27 eV. Unless it is said below, a deep level stays put while those edges move, so its depth changes by that edge's shift.", "The level (0/−1) is shallow: no deeper state of its hole was found by a search that began in PBEsol, and a hydrogen-like model with a calculated band mass of 0.5 free-electron masses binds it by roughly 0.062 eV. No positive state was found to be stable in the gap (though the crossing (+1/−1) lies only 0.14 eV inside the valence band).", "At a charge of −1, it has 4 Te at 2.68 Å, where Zn had 4 Te at 2.64 Å.", "At a charge of +1 it or the atoms near it can rearrange, but the best such structure that was found misses being stable by 0.34 eV where it comes nearest: it has 4 Te at 2.57 to 2.76 Å, where Zn had 4 Te at 2.64 Å, and lies 0.5 Å off the site, and 2 Te atoms have moved 0.8 Å off their sites.", "These energies put the crystal 4 meV per atom above its competing phases of other formulas, which is within the functional's error, so it is taken as level with them, which narrows the chemical potentials' range or fixes them.", "With the Fermi level less than 0.74 eV below the conduction-band bottom its energy is below zero, so it would form until it had pushed the Fermi level back."]}, "run_times": {"this_property": ["Our DFT code, r²SCAN single point, 2 runs (8 atoms): 5 s (32 k-points) and 12 s (147 k-points) on 4 vCPUs (Intel Xeon).", "Our DFT code, r²SCAN single point with band energies, 3 runs (8 atoms): from 6 s (32 k-points, bands at 3 k-points) to 19 s (32 k-points, bands at 39 k-points) on 4 vCPUs, summing to 40 s.", "Our DFT code, HSE06 single point (8 atoms, 75 k-points): 46 s on 16 vCPUs (Intel Xeon).", "Our DFT code, r²SCAN DFPT Γ-point phonons, permittivity and Born charges with their ground state (8 atoms, 5×5×5 k-mesh, 7×7×7 k-mesh for the density and further k-points of its own for the field's response): 4.1 min on 4 vCPUs (Intel Xeon 6975P-C).", "pydefect, finite-size charge corrections, 6 runs: 2 to 4 s each on 4 vCPUs, summing to 21 s.", "Its runs, timed or not, include those on the perfect crystal, and any on an element, but not those behind its hull of competing phases."]}}